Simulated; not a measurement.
{"formula": "Ba3AgAu3", "space_group": "Imm2", "property": "electric field gradients and quadrupole couplings", "method": {"name": "r²SCAN", "program": "dft", "known_error": "These runs use's own PAW data, which differ from the ground state's."}, "notes": ["The gradients are for atoms at rest. Vzz is the tensor's principal value of largest size. A coupling is the size of eQVzz/h, for the isotope's tabulated quadrupole moment Q (Stone, IAEA, INDC(NDS)-0833, 2021). A site's number counts its element's sites in the structure's order.", "Spin–orbit coupling is left out, which can move the gradients at and beside Au. In our tests it moved some heavy elements' by next to nothing, and Bi's in Bi₂Se₃ by over half."], "caution": "Some of these results are doubtful; see the notes after them.", "values": {"sites": {"Ba1": {"Vzz_1e21_V_per_m2": -2.46, "asymmetry": 0.25, "isotope": "137Ba", "quadrupole_coupling_size_MHz": 14.0, "highest_NQR_line_MHz": 7.08}, "Ba2": {"Vzz_1e21_V_per_m2": -1.2, "asymmetry": 0.3, "isotope": "137Ba", "quadrupole_coupling_size_MHz": 6.83, "highest_NQR_line_MHz": 3.47}, "Ba3": {"Vzz_1e21_V_per_m2": 3.73, "asymmetry": 0.63, "isotope": "137Ba", "quadrupole_coupling_size_MHz": 21.3, "highest_NQR_line_MHz": 11.3}, "Ag": {"Vzz_1e21_V_per_m2": 9.29, "asymmetry": 0.34}, "Au1": {"Vzz_1e21_V_per_m2": 19.7, "asymmetry": 0.45, "Vzz_axis": "along a", "isotope": "197Au", "quadrupole_coupling_size_MHz": 260, "highest_NQR_line_MHz": 134}, "Au2": {"Vzz_1e21_V_per_m2": 20.5, "asymmetry": 0.55, "Vzz_axis": "along a", "isotope": "197Au", "quadrupole_coupling_size_MHz": 272, "highest_NQR_line_MHz": 142}, "Au3": {"Vzz_1e21_V_per_m2": 22.1, "asymmetry": 0.48, "Vzz_axis": "along a", "isotope": "197Au", "quadrupole_coupling_size_MHz": 292, "highest_NQR_line_MHz": 152}}}, "structure": {"cell": {"a": 4.485, "b": 4.707, "c": 21.294}, "sites": [["Ba", "2a", 0, 0, 0], ["Ba", "2a", 0, 0, 0.3652], ["Ba", "2b", 0, 0.5, 0.1782], ["Ag", "2b", 0, 0.5, 0.7471], ["Au", "2a", 0, 0, 0.5337], ["Au", "2a", 0, 0, 0.8264], ["Au", "2b", 0, 0.5, 0.6171]], "relaxed_in": "r²SCAN", "starting_structure": "a calculated one from the Alexandria database"}, "ground_state": {"method": "r²SCAN", "program": "dft", "energy_above_hull_meV_per_atom": 19, "magnetic_order": "none"}, "notes_on_the_results": {"notes": ["By Löwdin's projections in the DFT code, Au1's d orbitals hold 9.72 electrons, and dxy + dx²−y² − (dxz + dyz)/2 − dz² is 0.00, with z along the axis of Vzz; Au2's d orbitals hold 9.73 electrons, and dxy + dx²−y² − (dxz + dyz)/2 − dz² is 0.00, with z along the axis of Vzz; Au3's d orbitals hold 9.74 electrons, and dxy + dx²−y² − (dxz + dyz)/2 − dz² is 0.00, with z along the axis of Vzz. These counts move charge from anions to cations, so they compare only between sites with like neighbours, and to about 0.03 electron. A positive imbalance makes Vzz more positive, but uneven p orbitals, which aren't counted, often outweigh it.", "The gradient at Au1, Au2 and Au3 is less sure than the known error says. Those of linear gold(I) were 11 to 38% too small, and those of square-planar gold(III) up to 1.9 mm/s off, most of all where the measured one is near zero.", "At Ba1, Ba2, Ba3 and Ag, a coarser mesh of k-points may change the gradient by up to a quarter, or by 0.04 × 10²¹ V/m² where it is small."]}, "run_times": {"this_property": ["r²SCAN single point with electric field gradients (7 atoms, 1,944 k-points): 2.5 min on 4 vCPUs (Intel Xeon).", "r²SCAN single point with electric field gradients on a coarser k-mesh as a check (7 atoms, 784 k-points): 91 s on 4 vCPUs (Intel Xeon).", "r²SCAN single point (7 atoms, 432 k-points): 63 s on 4 vCPUs (AMD EPYC).", "Together these used 20 vCPU-minutes."]}}